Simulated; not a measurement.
{"material": "amorphous Si₉Ge₇Te₆₂Se₂₂", "nominal_atomic_percent": {"Ge": 7.0, "Se": 22.0, "Si": 9.0, "Te": 62.0}, "how_its_cells_were_made": "A learned potential (a NEP) cooled 6 melts of about 100 atoms (starting temperature 1200 K) at 0.7 K/ps, under 0.3 GPa, and another, PET-MAD, annealed them. VASP, in r²SCAN+rVV10 without spin, then relaxed each glass's atoms and volume at 0 K. The melts were cooled under a load, which was chosen to bring six trial glasses near their measured densities. So fast a quench leaves more disorder than a real glass has, and the composition may really crystallise or unmix.", "cell": "Number 3 of 6. One cell's values scatter about the glass's.", "atoms_in_the_cell": {"Ge": 7, "Se": 22, "Si": 9, "Te": 62}, "structure": {"method": "A learned potential's quench, last relaxed in r²SCAN+rVV10 by our DFT code.", "cubic_cell_side_angstrom": 15.141, "positions_angstrom": {"Ge": [[7.79, 10.28, 0.35], [3.15, 6.71, 14.04], [7.32, 2.14, 4.55], [8.55, 14.31, 6.73], [6.16, 11.29, 6.32], [4.19, 13.15, 13.81], [8.2, 8.6, 7.57]], "Se": [[8.0, 14.35, 11.11], [7.43, 5.43, 14.96], [9.48, 8.59, 0.52], [7.93, 12.24, 1.69], [1.08, 6.81, 4.92], [7.31, 2.52, 13.1], [8.05, 10.02, 5.6], [9.26, 3.41, 5.1], [5.88, 14.65, 14.63], [6.61, 13.26, 7.63], [4.05, 4.82, 12.89], [8.75, 1.17, 8.03], [10.52, 1.59, 11.47], [8.0, 6.25, 3.19], [3.63, 6.55, 1.24], [5.04, 11.84, 4.28], [3.72, 4.19, 3.82], [9.42, 14.93, 14.6], [1.1, 3.24, 6.27], [12.77, 3.5, 4.48], [6.62, 2.7, 2.29], [6.02, 8.86, 1.11]], "Si": [[8.0, 4.44, 1.8], [2.73, 4.52, 1.76], [8.66, 0.84, 12.64], [7.69, 7.27, 1.15], [7.73, 13.39, 14.85], [1.58, 4.63, 4.52], [0.97, 4.8, 7.96], [10.88, 2.52, 3.74], [9.69, 0.18, 9.88]], "Te": [[0.29, 4.37, 2.38], [14.11, 12.12, 11.95], [6.83, 7.48, 12.04], [3.8, 9.63, 4.03], [4.77, 10.07, 8.12], [7.32, 3.62, 10.39], [4.14, 9.02, 13.21], [14.85, 14.8, 6.35], [11.2, 9.15, 3.72], [0.75, 2.75, 13.91], [10.25, 7.02, 7.25], [12.42, 8.53, 13.64], [10.32, 3.38, 1.29], [13.62, 8.31, 2.67], [14.2, 0.12, 3.71], [2.79, 8.6, 10.79], [0.3, 13.48, 14.34], [7.81, 11.47, 13.18], [12.63, 12.48, 1.91], [3.18, 2.62, 0.13], [12.25, 5.83, 12.79], [3.4, 0.35, 8.96], [14.4, 12.15, 6.99], [8.1, 14.83, 4.19], [12.01, 8.98, 6.4], [14.28, 0.76, 14.96], [14.52, 8.87, 8.92], [4.56, 1.17, 11.36], [4.37, 14.95, 5.54], [8.87, 5.8, 11.03], [2.22, 11.54, 10.85], [14.25, 1.48, 10.56], [4.91, 11.84, 11.63], [10.36, 9.18, 11.12], [2.07, 6.95, 7.29], [14.71, 5.41, 11.45], [2.17, 11.47, 7.57], [2.16, 4.18, 10.02], [14.75, 10.79, 1.76], [3.4, 0.56, 3.03], [11.75, 13.28, 12.81], [12.85, 2.47, 8.41], [13.62, 5.17, 8.57], [11.75, 14.16, 8.99], [6.02, 7.09, 7.57], [0.5, 6.47, 14.08], [4.68, 6.12, 10.72], [2.59, 14.99, 12.94], [3.47, 11.6, 0.67], [11.29, 11.51, 14.83], [11.91, 5.75, 1.29], [12.54, 10.5, 9.79], [11.36, 0.04, 3.82], [11.87, 5.94, 4.09], [8.44, 10.32, 9.51], [2.1, 13.4, 2.34], [1.39, 10.54, 5.07], [0.86, 14.7, 9.62], [7.41, 4.66, 7.6], [5.45, 2.28, 6.39], [15.06, 9.08, 13.13], [10.57, 12.69, 6.97]]}}, "density": {"method": "The volume that VASP's r²SCAN+rVV10 gave after the learned potential's quench.", "known_error": "It was about 4% under the measured density in 32 chalcogenide glasses and films.", "g_per_cm3": 4.98}, "thermal_conductivity": {"method": "Calculated by the harmonic theory of Allen and Feldman, in r²SCAN+rVV10 without spin, by our plane-wave PAW DFT code. That relaxed the cell's atoms again at its volume, to 0.003 eV/Å, and found its force constants by perturbation theory, at 300 eV and Γ. They were interpolated to 4×4×4 wavevectors. The long-ranged forces of the Born charges are left out in this cell, where the filled and empty levels at that k-point, which may be a defect's, lie within 0.5 eV, and the levels there are smeared by 0.05 eV. A mode's diffusivity sums its couplings to the others by the heat flux, and we gave that sum's delta function a Gaussian's standard deviation of 0.3 meV, which is four spacings of the lower half of the modes. The modes have Bose–Einstein statistics, and the structure is frozen at every temperature. Anharmonicity, the long free paths of sound waves, any electrons' heat and a film's interfaces are left out.", "known_error": "It usually reads low, and it failed its check on changes. For about 35 chalcogenide glasses and films at room temperature, it gave a median of about 0.75 of the measured value, and 0.6 to 1.15 for eight in ten. Most bulk selenides read about 0.7, as did Ge₂Sb₂Te₅, the best-measured film, while one laboratory's films and two Te-rich glasses mostly read high. It followed the changes among bulk Ge–Ga–Se glasses, but among like tellurides it did worse than assuming none. Other temperatures are unchecked, and many such glasses soften or crystallise below 600 K.", "at_300_k_w_per_m_k": 0.121, "along_x_y_and_z_at_300_k_w_per_m_k": [0.105, 0.139, 0.119], "by_temperature_w_per_m_k": {"100 K": 0.115, "150 K": 0.118, "200 K": 0.12, "250 K": 0.121, "300 K": 0.121, "400 K": 0.121, "500 K": 0.122, "600 K": 0.122}}, "run_times": ["r²SCAN+rVV10 relaxation, perturbation theory and Allen–Feldman sums in our DFT code (100 atoms): 2,854 s on 16 vCPUs (AMD EPYC)."]}